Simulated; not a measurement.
{"fragment": "CH3C(CH2)CH2", "formula": "C4H7", "face": "Mo₃Si(110)", "about": "Part of a network of reactions for the thermal atomic layer deposition of Mo3Si on itself. The slab was cut from the crystal at rev-vdW-DF2's lattice (a = 4.891 Å), and is 6.7 Å thick, with its lowest 44% of atoms held and Si outermost. In rev-vdW-DF2 it had the lowest surface energy of 15 endings of 5 low-index faces that aren't polar, each in its smallest cell, at chemical potentials midway between those of the film's equilibria with its two neighbouring solids. In rev-vdW-DF2's tests of this slab with Cl, CO and an adatom, a finer k-mesh than the energies' moved an energy of adsorption by up to 0.008 eV (0.5%), a wider cell (where the site was the same) by 0.005 eV (0.3%), and more held layers by 0.05 eV (3.1%), where the percentages are of those energies' mean size.", "method": "Plane-wave PAW DFT. rev-vdW-DF2 made the structures and vibrations, from starts that learned potentials proposed, and r²SCAN+rVV10, optB88-vdW and RPBE are single points on those structures. optB88-vdW is close kin to rev-vdW-DF2, so their agreement shows little, and RPBE has no dispersion, so it binds large fragments too weakly. A star marks what is adsorbed. Each fragment is alone in its cell on a clean face, where a film that grows is crowded and rough. Energies are electronic, with no zero-point energy unless they say so. The slab is Mo48Si24, with its lowest 32 atoms held, in a cell of 1.35 nm² by 22.5 Å, with a dipole correction. Its k-mesh is 2×2 shifted for structures and 3×3 shifted for energies, which are extrapolated from a Gaussian smearing of 0.2 eV. Each energy had a search for lower electronic states. rev-vdW-DF2's also tested for a magnet, and the other methods have spin only where it found one. Free molecules and solids were relaxed in rev-vdW-DF2 too, in cells and meshes of their own, and each method has one cutoff for them and the slab. Atoms count as bonded within 1.22 times the sum of their covalent radii plus 0.1 Å, and hollows of different stacking aren't told apart. Wavenumbers are with the slab held still, so by the reduced mass the stretch of a bond to one of its atoms is too low, by up to about half where that atom is much the lighter.", "search": "The learned potential PET-MAD relaxed 112 starts, which were made by docking it at random sites. It then tried 64 changes to the lowest. Another learned potential relaxed 144 more starts. DFT relaxed 5 of the proposed structures.", "known_errors": ["Against 9 binding energies of H, O and small molecules on Ru, Rh and Ir, derived from measurements, the mean absolute error was 0.33 eV (29% of the mean size) in rev-vdW-DF2, 0.49 (43%) in r²SCAN+rVV10, 0.33 (29%) in optB88-vdW and 0.29 (25%) in RPBE. In rev-vdW-DF2, all of them were too strong. RPBE's error is mostly that of NH₃ and two alkanes, which it binds too weakly or not at all. In rev-vdW-DF2, 7 differences between them of over 0.2 eV (0.61 on average) were 25% off, and 100% had the right sign. So rev-vdW-DF2 missed our pass mark (0.2 eV and 25%, with differences under 50% off and 85% right in sign). Trends between faces are barely tested. No measured case had a halogen, a precursor or a large ligand, or was on Mo or a compound.", "A random 75 early fragments were searched again, about three times as hard and from another seed. In rev-vdW-DF2 that found a state over 0.1 eV lower (3% of a mean formation energy) in 6 of them, by at most 0.8 eV. The larger ones among them had had about 50 to 65 starts on PET-MAD, where later ones have 112."], "formation_energy_eV": {"reaction": "4 CH4(g) → CH3C(CH2)CH2* + 4.5 H2(g)", "rev-vdW-DF2": 2.78, "r²SCAN+rVV10": 3.16, "optB88-vdW": 2.73, "RPBE": 4.1, "range": "1.37 eV, 43% of their mean size (0.43 eV without RPBE)", "signs": "agree"}, "in_rev-vdW-DF2": {"bonded": "C to 1 Mo; C to 1 Si", "bonds_to_the_slab_Å": {"C1–Mo(s)": [2.59], "C5–Si(s)": [1.95]}, "own_bonds_Å": {"C1–C4": 1.38, "C4–C5": 1.48, "C4–C8": 1.5}, "bader_charge_e": -0.58, "bader_charges_e": {"C1": -0.18, "C4": -0.03, "C5": -0.57, "C8": 0.01}, "work_function_eV": {"clean": 4.7, "with_it": 4.22}, "d_band_centre_of_the_bonded_atoms_when_clean_eV": -0.28, "largest_move_of_a_slab_atom_Å": 0.15, "poses_and_their_eV_above_it_on_the_structures_mesh": [["C to 1 Mo; C to 1 Si", 0.0], ["C to 1 Mo; C to 1 Si", 0.17], ["C to 1 Si", 0.25], ["C to 1 Mo and 1 Si (×2); C to 1 Mo; H to 1 Mo", 0.29], ["C to 2 Mo and 1 Si; H to 1 Mo; C to 1 Mo; C to 1 Si", 0.37]], "structure_Å": "C1 0.00 0.00 2.05; H2 0.42 1.00 1.89; H3 -1.03 -0.05 2.41; C4 0.85 -1.05 2.31; C5 2.30 -0.97 2.02; H6 2.73 0.03 2.14; H7 2.90 -1.72 2.56; C8 0.36 -2.34 2.89; H9 0.77 -3.21 2.35; H10 -0.74 -2.40 2.90; H11 0.73 -2.41 3.93; Mo(s) -0.22 -0.49 -0.48; Si(s) 2.25 -1.33 0.10"}, "run_times": ["a search for a fragment's poses with the learned potential PET-MAD (83 atoms): 499 s on 16 vCPUs (AMD EPYC).", "relaxations with a learned potential, and not DFT (83 atoms): 18 s on one shared H100.", "rev-vdW-DF2 relaxation of a slab, 6 runs (72 to 83 atoms): 31 to 236 s each on 16 vCPUs (AMD EPYC, Intel Xeon).", "rev-vdW-DF2 single point on a slab, with a search for lower electronic states, 3 runs (72 to 83 atoms): 19 to 259 s each on 16 vCPUs (AMD EPYC).", "r²SCAN+rVV10 single point on a slab, with a search for lower electronic states, 2 runs (72 to 83 atoms): 95 to 143 s each on 16 vCPUs (AMD EPYC).", "optB88-vdW single point on a slab, with a search for lower electronic states, 2 runs (72 to 83 atoms): 30 to 45 s each on 16 vCPUs (AMD EPYC).", "RPBE single point on a slab, with a search for lower electronic states, 2 runs (72 to 83 atoms): 39 s each on 16 vCPUs (AMD EPYC).", "rev-vdW-DF2 force constants of an adsorbate by finite differences in the DFT code, 2 runs (83 atoms): 395 to 466 s each on 16 vCPUs (AMD EPYC)."]}